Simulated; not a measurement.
{"formula": "Li4CoIrO6", "space_group": "C2", "property": "orbital make-up of the electronic states", "method": {"name": "r²SCAN+U (U = 2.3 eV on Co), with Löwdin's projections of the states", "program": "our DFT code", "known_error": "In our tests on eleven compounds of Cr to Ni, VASP's U, which acts on other orbitals than our DFT code's, gave the d states 1 to 9 points more of the valence edge, in one made the lowest empty state another band's, and moved the d states' centre up by up to 0.4 eV and the anion's p down by up to 0.6 in the five where those were compared, while another choice of orbitals often changes a share by 10 to 60% of itself."}, "notes": ["Our DFT code projects the states on free atoms' orbitals, made orthogonal by Löwdin's method, and our own script averages over energy, so counts and shares are approximate.", "A shell's centre is the mean energy of the middle 80% of its filled states, over all its element's atoms, and its marks are the means around their 10% and 90% points. Its count includes its share of the bonds, so a formally empty shell has one too.", "What a shell has below the lowest energy that is counted, as in the 2s bands of N, O and F, is left out, so its count can be short.", "Energies are from the valence-band top, and states are counted down to −12 eV. A shell may have gaps between its marks, so its centre is a mean and needn't be a level. Weight in a distant band can pull a mark far out, and the centre too.", "The U lowers the filled states of the shell that it acts on and raises the empty ones, so these figures depend on its size.", "The shares of the highest filled and the lowest empty state are means over any states that are degenerate with them. Those within 0.3 eV can differ, since a flatter band nearby can outweigh that state.", "The rest of the states lies in shells that aren't named, such as most elements' outer s, or in no orbital, as between the atoms. Most metals' empty p shells aren't projected on, so their neighbours' counts and shares take in part of that weight.", "These states are calculated without spin–orbit coupling, which would split Ir 5d, and could mix or swap the make-up of the band edges.", "The remaining notes are on the crystal's structure and ground state.", "The ground state's two gaps alone don't show whether spin–orbit coupling has inverted the bands.", "With spin–orbit coupling a gap in r²SCAN+U is usually too narrow, unless the bands are inverted, so it needn't be nearer the real one than the gap without.", "The magnetic orders were compared without spin–orbit coupling, which is strong on Ir, and can change which is lowest.", "r²SCAN+U can choose the wrong magnetic order, or give one to a crystal that really has none."], "caution": "The crystal's structure or ground state is in some doubt; see the notes after the results.", "structure": {"cell": {"a": 4.979, "b": 8.768, "c": 5.003, "beta": 108.84}, "sites": [["Li", "2a", 0, 0, 0], ["Li", "2a", 0, 0.3247, 0], ["Li", "2a", 0, 0.6852, 0], ["Li", "2b", 0, 0.1742, 0.5], ["Co", "2b", 0, 0.8344, 0.5], ["Ir", "2b", 0, 0.5041, 0.5], ["O", "4c", 0.2215, 0.6734, 0.7299], ["O", "4c", 0.2504, 0.4907, 0.2757], ["O", "4c", 0.2564, 0.3425, 0.7303]], "relaxed_in": "r²SCAN+U (U = 2.3 eV on Co)", "starting_structure": "a calculated one from the Open Quantum Materials Database"}, "values": {"filled_shells": {"Co 3d": {"electrons_per_atom": 7.2, "centre_eV": -3.0, "lower_mark_eV": -5.9, "upper_mark_eV": -1.4}, "Ir 5d": {"electrons_per_atom": 6.4, "centre_eV": -4.62, "lower_mark_eV": -7.2, "upper_mark_eV": -0.5}, "O 2p": {"electrons_per_atom": 5.1, "centre_eV": -3.95, "lower_mark_eV": -6.7, "upper_mark_eV": -1.5}}, "shares_within_0.3_eV_of_the_valence_band_top_percent": {"Ir 5d": 49, "O 2p": 43, "Co 3d": 5, "the rest": 3}, "shares_within_0.3_eV_of_the_conduction_band_bottom_percent": {"Ir 5d": 54, "O 2p": 39, "Co 3d": 4, "the rest": 3}, "shares_of_the_highest_filled_state_percent": {"Ir 5d": 46, "O 2p": 46, "Co 3d": 6, "the rest": 2}, "shares_of_the_lowest_empty_state_percent": {"Ir 5d": 55, "O 2p": 36, "Co 3d": 5, "the rest": 4}}, "ground_state": {"method": "r²SCAN+U", "program": "our DFT code", "energy_above_hull_meV_per_atom": 24, "magnetic_order": "antiferromagnetic"}, "notes_on_the_results": {"notes": ["The remaining notes are on the crystal's structure and ground state.", "The crystal has moments on Ir, which has no U, and in our tests on such compounds the gap in r²SCAN+U was typically a third of HSE06's."]}, "run_times": {"this_property": ["Our DFT code, r²SCAN+U single point with density of states (24 atoms, 144 k-points, 960-point k-mesh for the density of states, spin-polarised): 10 min on 16 vCPUs (Intel Xeon)."]}}